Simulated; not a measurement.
{"formula": "Ba5Y8Mn4O21", "space_group": "I4/m", "property": "orbital make-up of the electronic states", "method": {"name": "r²SCAN+U (U = 1.7 eV on Mn), with Löwdin's projections of the states", "program": "our DFT code", "known_error": "In our tests on eleven compounds of Cr to Ni, VASP's U, which acts on other orbitals than our DFT code's, gave the d states 1 to 9 points more of the valence edge, in one made the lowest empty state another band's, and moved the d states' centre up by up to 0.4 eV and the anion's p down by up to 0.6 in the five where those were compared, while another choice of orbitals often changes a share by 10 to 60% of itself."}, "notes": ["Our DFT code projects the states on free atoms' orbitals, made orthogonal by Löwdin's method, and our own script averages over energy, so counts and shares are approximate.", "A shell's centre is the mean energy of the middle 80% of its filled states, over all its element's atoms, and its marks are the means around their 10% and 90% points. Its count includes its share of the bonds, so a formally empty shell has one too.", "What a shell has below the lowest energy that is counted, as in the 2s bands of N, O and F, is left out, so its count can be short.", "Energies are from the valence-band top, and states are counted down to −12 eV, or −17 for Ba 5p. A shell may have gaps between its marks, so its centre is a mean and needn't be a level. Weight in a distant band can pull a mark far out, and the centre too.", "The U lowers the filled states of the shell that it acts on and raises the empty ones, so these figures depend on its size.", "The shares of the highest filled and the lowest empty state are means over any states that are degenerate with them. Those within 0.3 eV can differ, since a flatter band nearby can outweigh that state.", "The rest of the states lies in shells that aren't named, such as most elements' outer s, or in no orbital, as between the atoms. Most metals' empty p shells aren't projected on, so their neighbours' counts and shares take in part of that weight.", "The empty d shell of Ba is projected on for the shares, and not for the counts.", "The d shells of Ba and Y are wide enough to take in part of the neighbours' states, so their weight in the filled states can be too high.", "These states are calculated without spin–orbit coupling, which would split Ba 5p.", "The remaining notes are on the crystal's structure and ground state.", "In our tests on oxides of divalent Mn or Ni, the gap in r²SCAN with a U was mostly too narrow, by up to 1.8 eV.", "r²SCAN+U can choose the wrong magnetic order, or give one to a crystal that really has none."], "caution": "The crystal's structure or ground state is in some doubt; see the notes after the results.", "structure": {"cell": {"a": 13.876, "c": 5.751}, "sites": [["Ba", "2a", 0, 0, 0], ["Ba", "8h", 0.139, 0.4657, 0], ["Y", "8h", 0.1696, 0.7519, 0], ["Y", "8h", 0.3582, 0.5889, 0], ["Mn", "8h", 0.0402, 0.2492, 0], ["O", "2b", 0, 0, 0.5], ["O", "8h", 0.038, 0.6269, 0], ["O", "16i", 0.0485, 0.8222, 0.2511], ["O", "16i", 0.1489, 0.2574, 0.2507]], "relaxed_in": "r²SCAN+U (U = 1.7 eV on Mn)", "starting_structure": "a calculated one from the Materials Project"}, "values": {"filled_shells": {"Ba 5p": {"electrons_per_atom": 5.8, "centre_eV": -12.56, "lower_mark_eV": -12.8, "upper_mark_eV": -11.9}, "Y 4d": {"electrons_per_atom": 1.2, "centre_eV": -3.96, "lower_mark_eV": -5.1, "upper_mark_eV": -2.4}, "Mn 3d": {"electrons_per_atom": 5.2, "centre_eV": -3.0, "lower_mark_eV": -5.0, "upper_mark_eV": -0.5}, "O 2p": {"electrons_per_atom": 5.1, "centre_eV": -3.33, "lower_mark_eV": -4.8, "upper_mark_eV": -1.9}}, "shares_within_0.3_eV_of_the_valence_band_top_percent": {"Mn 3d": 49, "O 2p": 43, "Y 4d": 4, "the rest": 5}, "shares_within_0.3_eV_of_the_conduction_band_bottom_percent": {"Y 4d": 36, "Ba 5d": 33, "Mn 3d": 15, "O 2p": 10, "the rest": 5}, "shares_of_the_highest_filled_state_percent": {"Mn 3d": 48, "O 2p": 45, "Y 4d": 3, "the rest": 4}, "shares_of_the_lowest_empty_state_percent": {"Y 4d": 40, "Ba 5d": 29, "Mn 3d": 17, "O 2p": 9, "the rest": 4}}, "ground_state": {"method": "r²SCAN+U", "program": "our DFT code", "energy_above_hull_meV_per_atom": 0, "magnetic_order": "antiferromagnetic"}, "notes_on_the_results": {"notes": ["The highest energy at which Ba 5p holds most of the states is −12.23 eV, and the next band begins 6.55 eV above that.", "The remaining notes are on the crystal's structure and ground state.", "In rougher runs, whose k-points may differ, another magnetic order has nearly the lowest one's energy, and a gap in r²SCAN+U that is about 0.3 eV narrower."]}, "run_times": {"this_property": ["Our DFT code, r²SCAN+U single point with density of states, 2 runs (76 atoms, 3×3×3 k-mesh, 6×6×6 k-mesh for the density of states, spin-polarised): 29 to 34 min each on 16 vCPUs (AMD EPYC).", "Of these, the runs added for the analysis of the shells (methods run: r²SCAN+U) used 9.0 vCPU-hours.", "Of these, the runs added for the analysis of the band edges (methods run: r²SCAN+U) used 7.7 vCPU-hours.", "A calculation may also rest on runs that weren't added for it."]}}